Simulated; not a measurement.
{"formula": "YBiTe3", "space_group": "R3m", "property": "one free layer's structure and bands, and the energy to peel it off the crystal", "method": {"name": "r²SCAN+rVV10", "program": "dft", "known_error": "In our tests its exfoliation energies lay within the wide scatter of measurements for three crystals and 35% under the one measurement for a fourth, the gaps of 11 monolayers were on average a fifth narrower than tunnelling spectra give on a substrate (which itself narrows them), and the ionisation energies of three dichalcogenides were within 0.15 eV of the usual values on a substrate, so that with the narrow gaps their affinities came out 0.4 to 0.6 eV too large, while wide-gap BN's ionisation energy was 1.5 eV too small."}, "notes": ["A layer's two faces differ, and the crystal's layers all point one way, so the free layer's energy includes that of the field across it, which the crystal lacks.", "The layer is polar, so its ionisation energies and affinities are for its lower face and then its upper one, by the heights in its structure.", "The layer's values leave out spin–orbit coupling, which can narrow a gap by up to about 1 eV, and move its edges, where they have Bi or Te states.", "The shortest contact between the crystal's layers is Te–Te.", "The layer was relaxed with about 14 Å of vacuum between its images, keeping its symmetry, and wasn't tested for distortions or unstable vibrations. Its cell is converged to about 0.3% by its stress, with any steps made between relaxations in fixed cells.", "The space group and the ground state are the bulk crystal's, as are the sizes of the errors in the later notes, though their warnings about the method hold for the layer too.", "The remaining notes are on the crystal's structure and ground state.", "The ground state's two gaps alone don't show whether spin–orbit coupling has inverted the bands.", "Without spin–orbit coupling, the gap in r²SCAN+rVV10 of a compound of Pb, Bi or Po can be far wider than the real one, as it is in PbTe and Bi₂Te₃.", "With spin–orbit coupling a gap in r²SCAN+rVV10 is usually too narrow, unless the bands are inverted, so it needn't be nearer the real one than the gap without."], "caution": "Some of these results are doubtful; see the notes after them.", "values": {"exfoliation_energy_meV_per_Å2": 22.1, "exfoliation_energy_meV_per_atom": 73, "layer_band_gap_eV": 1.51, "layer_gap_is_direct": true, "layer_valence_top_at": "Γ", "layer_conduction_bottom_at": "Γ", "layer_ionisation_energy_eV": [5.25, 6.46], "layer_electron_affinity_eV": [3.75, 4.95], "layer_step_in_vacuum_level_eV": 1.2, "layer_magnetic_order": "none", "layer_thickness_between_outermost_nuclei_Å": 7.33, "layer_strain_when_freed_percent": 0.2, "layer_spacing_in_the_crystal_Å": 10.45, "shortest_contact_between_layers_Å": 3.95}, "structure": {"free_layer": {"layer_group_in_its_standard_setting": "p3m1", "cell": {"a": 4.378, "b": 4.378, "gamma": 120.0}, "columns": ["element", "x", "y", "height_Å"], "atoms": [["Y", 0.0, 0.0, 2.104], ["Bi", 0.3333, 0.6667, -1.976], ["Te", 0.0, 0.0, -3.665], ["Te", 0.6667, 0.3333, 0.118], ["Te", 0.3333, 0.6667, 3.665]], "relaxed_in": "r²SCAN+rVV10"}, "bulk_crystal": {"cell": {"a": 4.367, "c": 31.336}, "sites": [["Y", "3a", 0, 0, 0], ["Bi", "3a", 0, 0, 0.2024], ["Te", "3a", 0, 0, 0.385], ["Te", "3a", 0, 0, 0.6053], ["Te", "3a", 0, 0, 0.8155]], "relaxed_in": "r²SCAN+rVV10", "starting_structure": "a calculated one from the Materials Project"}}, "ground_state": {"method": "r²SCAN+rVV10", "program": "dft", "energy_above_hull_meV_per_atom": 26, "magnetic_order": "none"}, "notes_on_the_results": {"notes": ["Where the edges lie is less sure than the gap, since other valleys may come close.", "The layer's gap in HSE06 isn't given, since that is set up only for a layer with a gap of its own whose two faces' vacuum levels differ by under 0.5 eV.", "In the DFT code's r²SCAN+rVV10, with no dipole correction, the layer's gap is 0.31 eV with spin–orbit coupling and 1.53 eV without. The gaps alone don't show whether it has inverted the bands. Without the dipole correction, the field of the layer's images can move both these results, so neither can be set against the 1.51 eV that it has with that correction.", "The gap with spin–orbit coupling isn't given as a value, since its run lacks a dipole correction."]}, "run_times": {"this_property": ["r²SCAN+rVV10 single point, 8 runs (5 atoms): from 7 s to 17 s (both of those: 108 k-points) on 4 vCPUs (AMD EPYC), summing to 83 s.", "r²SCAN+rVV10 relaxation in a fixed cell, 3 runs (5 atoms, 36 k-points, cell with vacuum): from 13 s (6 steps) to 15 s (5 steps) on 4 vCPUs (AMD EPYC), summing to 42 s.", "r²SCAN+rVV10 single point with band energies, 4 runs (5 atoms, 36 k-points, cell with vacuum): from 9 s (bands at 8 k-points) to 18 s (bands at 32 k-points) on 4 vCPUs (AMD EPYC), summing to 55 s.", "r²SCAN+rVV10+SOC single point with band energies (5 atoms, 25 k-points, bands at 7 k-points, cell with vacuum): 22 s on 4 vCPUs (AMD EPYC).", "r²SCAN+rVV10+SOC single point with band energies (5 atoms, 25 k-points, with a search for the band edges over many further k-points, cell with vacuum): 12 s on 16 vCPUs (AMD EPYC).", "Together these used 17 vCPU-minutes."]}}